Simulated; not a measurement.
{"formula": "Be", "space_group": "Im-3m", "property": "Bader charges", "method": {"name": "r²SCAN, with Bader's analysis of the density", "program": "our DFT code", "known_error": "In our tests on over 100 crystals, our DFT code's and VASP's mean charges of an element differed by 0.01 e in the median, and by about 0.3 e at most, in perchlorates, where our DFT code's match a calculation with all the electrons."}, "notes": ["A Bader charge is not an oxidation state: in a salt it's usually smaller, and in an alloy it also counts how the atoms share the space.", "Our own script averages the atoms' charges, and gives any maximum of the density on a bond between two like atoms of a non-metal or metalloid to those atoms.", "Electrons between the atoms, as in an electride, count as an atom's unless the density has a maximum there.", "The remaining notes are on the crystal's structure and ground state.", "A real form can lie above another if it is made at high pressure or temperature. DFT can also misrank two forms, as r²SCAN puts rutile above anatase, and hcp Co above bcc."], "caution": "Some of these results are doubtful; see the notes after them.", "values": {"mean_charges_e": {"Be": null}, "mean_basin_volumes_Å3": {"Be": 7.2}, "electrons_outside_the_atoms_per_formula_unit": null}, "structure": {"cell": {"a": 2.5}, "sites": [["Be", "2a", 0, 0, 0]], "relaxed_in": "r²SCAN", "starting_structure": "a calculated one from the Materials Project"}, "ground_state": {"method": "r²SCAN", "program": "our DFT code", "energy_above_hull_meV_per_atom": 99, "magnetic_order": "none"}, "notes_on_the_results": {"notes": ["The density has maxima away from the nuclei, whose 0.16 electrons per formula unit belong to no atom.", "Some are so faint that a small change of the density could remove them. Be has +0.16 e with them and about +0.00 without, so its charge is not settled.", "The basins leave out 7% of the cell, where the density is under 0.001 electrons per bohr³ or belongs to no atom.", "The remaining notes are on the crystal's structure and ground state.", "Another structure of this formula, a measured one (COD 9017314) in space group P6_3/mmc, lies 99 meV per atom below the crystal."]}, "run_times": {"this_property": ["Our DFT code, r²SCAN single point with Bader charges (1 atom, 30×30×30 k-mesh): 6 s on 4 vCPUs (AMD EPYC)."]}}